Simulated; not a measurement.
{"formula": "Ba3Co4Si16", "space_group": "I4/mmm", "property": "plasma frequency and Fermi velocity", "method": {"name": "r²SCAN", "program": "The DFT code and BoltzTraP2 26.3.1", "known_error": "In our tests on 28 metals, its plasma frequencies missed the measured ones by 13% in the median and were mostly too high, most of all in the magnets Fe and FeSn, at 1.7 and 2.6 times the measured."}, "notes": ["BoltzTraP2 interpolated the bands from 351 irreducible k-points. The sums over the Fermi surface are at 300 K, without spin–orbit coupling. The plasma frequency is Drude's, unscreened. All electrons are taken to have one mean free path λ, which isn't calculated. Correlations that make electrons heavier are left out.", "The remaining notes are on the crystal's structure and ground state.", "r²SCAN puts the magnetic metals Cr, Fe and Co too low in energy beside many of their compounds, so one that has been made can seem unstable, most of all where that element is among its competing phases."], "structure": {"cell": {"a": 6.087, "c": 21.351}, "sites": [["Ba", "2a", 0, 0, 0], ["Ba", "4d", 0, 0.5, 0.25], ["Co", "8g", 0, 0.5, 0.0886], ["Si", "4e", 0, 0, 0.1951], ["Si", "4e", 0, 0, 0.3093], ["Si", "8j", 0.2146, 0.5, 0], ["Si", "16m", 0.2454, 0.2454, 0.1253]], "relaxed_in": "r²SCAN", "starting_structure": "a guess, made by putting other elements into a known structure and scaling its cell"}, "values": {"plasma_frequency_eV": 2.9, "rms_fermi_velocity_1e5_m_per_s": 3.07, "resistivity_times_mean_free_path_1e-16_ohm_m2": 19.6, "lowest_plasma_frequency_eV": 2.71, "highest_plasma_frequency_eV": 3.0, "resistivity_times_mean_free_path_along_best_axis_1e-16_ohm_m2": 18.6, "resistivity_times_mean_free_path_along_worst_axis_1e-16_ohm_m2": 21.8}, "ground_state": {"method": "r²SCAN", "program": "dft", "energy_above_hull_meV_per_atom": 215, "magnetic_order": "none"}, "notes_on_the_results": {"notes": ["The plasma frequency is 3.00 eV in the ab plane and 2.71 along c, with a root mean square of 2.90. On their own k-mesh, these sums have 0.59 states per eV and atom at the Fermi level.", "The resistivity times λ is 18.6 × 10⁻¹⁶ Ω m² in the ab plane and 21.8 along c, with a harmonic mean of 19.6."]}, "run_times": {"this_property": ["r²SCAN single point with band energies, 7 runs (23 atoms, 147 k-points): from 7 s (bands at 30 k-points) to 2.0 min (bands at 320 k-points) on 16 vCPUs, summing to 5.5 min.", "BoltzTraP2, band interpolation and Boltzmann transport, 4 runs (23 atoms, 8 bands): from 2 s (30 irreducible k-points) to 4 s (351 irreducible k-points) on 4 vCPUs (Intel Xeon), summing to 12 s.", "Together these used 89 vCPU-minutes."]}}